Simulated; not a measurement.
{"formula": "Sr3ScHf2O9", "space_group": "P-3m1", "property": "magnetocrystalline anisotropy and orbital moments", "method": {"name": "r²SCAN with spin–orbit coupling, by second variation with a local stand-in for r²SCAN's exchange–correlation kernel in the spins' response", "program": "dft", "known_error": "On 20 ferromagnetic metals in our tests, given their measured structures and orders, it had the measured easy direction for 15 and the anisotropy constant within a factor of two for 10, but another order can reverse its sign."}, "notes": ["These values belong to the calculated collinear order, which may well not be the real one, and another order would have others.", "The finest k-mesh has 1,944 points, with 121 empty bands and a smearing of 0.1 eV.", "An element's sites are numbered as they come in the structure.", "The remaining notes are on the crystal's structure and ground state.", "r²SCAN can give a metal moments that are too large, or that the real one lacks, and can choose the wrong order."], "caution": "The crystal's structure or ground state is in some doubt; see the notes after the results.", "values": {"anisotropy_constant_MJ_per_m3": null}, "structure": {"cell": {"a": 5.819, "c": 7.136}, "sites": [["Sr", "1a", 0, 0, 0], ["Sr", "2d", "1/3", "2/3", 0.3409], ["Sc", "1b", 0, 0, 0.5], ["Hf", "2d", "1/3", "2/3", 0.8317], ["O", "3e", 0.5, 0, 0], ["O", "6i", 0.1674, 0.8326, 0.6671]], "relaxed_in": "r²SCAN", "starting_structure": "a calculated one from the Alexandria database"}, "ground_state": {"method": "r²SCAN", "program": "dft", "energy_above_hull_meV_per_atom": 84, "magnetic_order": "ferromagnetic", "kind_of_order_is_decided_in_this_method": false}, "notes_on_the_results": {"notes": ["None of the figures below is given as a value, since it is an oxide or a halide that comes out as a metal, which is often false and then spoils the anisotropy.", "Spin–orbit coupling is added to the collinear state by second variation. In r²SCAN the spin moments within atomic spheres are O1 0.08, O2 0.13 μB. The net spin moment gives μ₀M = 0.05 T.", "The spins come out lying in the plane at right angles to c. Along c they cost 0.0005 meV per magnetic atom more, so K = −0.0037 MJ/m³, to within about 0.0033 from the k-points and their smearing.", "Orbital moments within atomic spheres, in second variation, with the spins along c and then along a, and positive where parallel to the atom's spin: O2 0.003 and 0.003 μB.", "The remaining notes are on the crystal's structure and ground state.", "The magnetic order is undecided, since the lowest states are too close to rank with confidence.", "The ground state's Fermi level lies about 0.3 eV below a gap of about 4.4 eV, with 1 hole between them for every 15 atoms. The crystal's carriers and moments are those of holes in its anions' p bands. A functional without exact exchange spreads such holes too far, and so can a hybrid on the same symmetric structure. A real crystal would probably trap them, on single anions or in bonds between two, and not be a magnetic metal."]}, "run_times": {"this_property": ["r²SCAN single point with force-theorem magnetic anisotropy, 2 runs (15 atoms, 243 k-points, spin-polarised): 32 s and 1.8 min (1,944-point k-mesh for the non-self-consistent bands) on 16 vCPUs (AMD EPYC).", "pymatgen, Ewald sums of magnetic dipoles: 1 s on 4 vCPUs (Intel Xeon).", "Together these used 38 vCPU-minutes."]}}